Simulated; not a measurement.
{"formula": "CsBO2", "space_group": "R-3c", "property": "refractive index and optical absorption", "method": {"name": "r²SCAN by independent particles, moved to HSE06's gap, without excitons, local fields, phonons or spin–orbit coupling", "program": "dft", "known_error": "In our tests on 54 crystals with direct gaps over 1.2 eV, it missed the refractive index measured below the gap by 3% on average, while Abbe numbers were about a quarter too high, and absorption near the edge was often only half the measured."}, "notes": ["The remaining notes are on the crystal's structure and ground state.", "The gap in r²SCAN is typically 20 to 30% too narrow, by our tests."], "values": {"refractive_index_at_long_wavelengths": 1.58, "electronic_permittivity": 2.51, "refractive_index_at_589_nm": 1.6, "refractive_index_at_589_nm_by_polarisation": {"across c": 1.62, "along c": 1.56}, "birefringence_at_long_wavelengths": 0.057, "birefringence_at_589_nm": 0.06, "abbe_number": 64, "onset_of_direct_absorption_at_1_per_μm_eV": 6.26, "onset_above_band_gap_eV": 0.75, "onset_of_direct_absorption_at_10_per_μm_eV": 7.52, "direct_absorption_at_589_nm_per_μm": 0, "efficiency_of_an_ideal_solar_cell_0.5_μm_thick_by_direct_absorption_percent": 0.0}, "structure": {"cell": {"a": 13.704, "c": 8.364}, "sites": [["Cs", "18e", 0.4407, 0, 0.25], ["B", "18e", 0.1056, 0, 0.25], ["O", "18e", 0.2017, 0, 0.25], ["O", "18e", 0.8992, 0, 0.25]], "relaxed_in": "r²SCAN", "starting_structure": "a measured one from the Crystallography Open Database"}, "ground_state": {"method": "r²SCAN", "program": "dft", "energy_above_hull_meV_per_atom": 0, "magnetic_order": "none"}, "notes_on_the_results": {"notes": ["Every transition is moved up by 1.11 eV, which makes the least direct gap 5.51 eV, as in HSE06. That is also its band gap.", "The transition across r²SCAN's least direct gap, at Γ, is weak: its Kane energy 2|p|²/m is 0.01 eV, as a mean over polarisations (0.00 across c and 0.04 along c). That is summed over the 2 transitions within about 0.03 eV of the lowest. The first transition at that point whose mean Kane energy is 1 eV or more lies 2.30 eV higher.", "Direct absorption that is under 1 per μm, but can still matter in a thick piece, begins at the least direct gap of 5.51 eV.", "Some polarisation reaches 1 per μm at 6.21 eV, and at 6.35 eV all of them do, a spread of 0.14 eV. By axis, it is first reached at 6.21 eV across c and 6.35 eV along c.", "Up to 13 eV, the mean ε₂, smoothed, has peaks of 2.0 at 9.6 eV and 2.3 at 10.9 eV.", "The onsets share the error of HSE06's gap. In our tests on crystals other than halides to which it gave 4 to 6 eV, HSE06 missed 14 measured band gaps by 0.4 eV on average, nearly always too narrow, and 28 edges of absorption by as much, either way."]}, "run_times": {"this_property": ["HSE06 single point with band energies (24 atoms, 3×3×3 k-mesh, bands at 3 k-points): 26 s on 16 vCPUs (AMD EPYC).", "r²SCAN single point with independent-particle optics, 2 runs (24 atoms, 32 k-points): 23 s (1 k-point for the optics, 48 empty bands) and 7.1 min (89 empty bands) on 4 vCPUs (AMD EPYC).", "Together these used 37 vCPU-minutes."]}}